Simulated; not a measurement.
{"formula": "Li2TaNbO6", "space_group": "R3", "property": "point defect", "of": {"defect": "Tm on Li's site", "site": ["Li", "3a", 0, 0, 0]}, "method": {"name": "HSE06 supercell at one k-point, with the atoms relaxed from where r²SCAN left them after a search in PBEsol, and corrected for its size, with r²SCAN's changes of energy in a larger supercell of 190 atoms, with the 4f electrons of Tm held in the core, as many as Tm³⁺ has", "program": "VASP 6.6.1, with our DFT code for the band gap and the permittivities, and pydefect 0.10.1 for the correction", "known_error": "This sort of defect wasn't checked systematically, but donors' levels deeper than 0.1 eV were 0.3 eV from measured ones on average, and anion vacancies' 0.5 eV; any level at which the 4f shell of Tm gains or loses an electron is missing, and so is any charge that needs one; those tests had no larger supercell and no relaxation in the hybrid."}, "notes": ["The 4f electrons of Tm are held in the core, so any band edge, level or trapping that they would bring is left out.", "Only the nearest neighbours are listed, so longer bonds may be left out. An element's sites are numbered in the order in which the structure lists them.", "In such a compound of Nb and Ta, HSE06's gap may be too wide as well as too narrow, and the levels' depths err with it.", "The remaining notes are on the crystal's structure and ground state.", "In a wide-gap oxide of Ti, V, Nb, Ta, Mo or W, the gap in r²SCAN is typically 0 to 15% below the measured edge of absorption, by our tests."], "caution": "Some of these results are doubtful; see the notes after them.", "structure": {"cell": {"a": 5.136, "c": 13.84}, "sites": [["Li", "3a", 0, 0, 0], ["Li", "3a", 0, 0, 0.4965], ["Ta", "3a", 0, 0, 0.7152], ["Nb", "3a", 0, 0, 0.2159], ["O", "9b", 0.0456, 0.3437, 0.7814], ["O", "9b", 0.0466, 0.7029, 0.2817]], "relaxed_in": "r²SCAN", "starting_structure": "an ordered model of a disordered alloy, made by putting other elements into a structure from the Materials Project or the Crystallography Open Database and relaxing it with the learned potential PET-OMat"}, "values": {"host_band_gap_eV": 5.15, "stable_charges": [2, 1, 0], "further_charges_may_be_stable": true, "transition_levels": [{"charges": "+2/+1", "above_valence_band_eV": 4.41, "below_conduction_band_eV": 0.74}, {"charges": "+1/0", "above_valence_band_eV": null, "below_conduction_band_eV": null}], "capture_of_a_carrier": {"charge_before": 1, "captures": "hole", "zero_phonon_line_eV": 4.41, "relaxation_energy_eV": 0.92, "mean_phonon_energy_meV": 93, "huang_rhys_factor": 9.8, "classical_barrier_to_nonradiative_capture_eV": 3.33, "emission_peak_if_radiative_eV": 3.49, "emission_width_at_300_K_eV": 0.71}}, "ground_state": {"method": "r²SCAN", "program": "our DFT code", "energy_above_hull_meV_per_atom": 2, "magnetic_order": "none"}, "notes_on_the_results": {"notes": ["Charges from +2 to 0 were calculated, in a supercell of 80 atoms whose images lie 10.3 Å apart. There, at one mean-value k-point, away from Γ, VASP relaxed 20 defect structures with PBEsol, and then, with r²SCAN, the best at each charge that the defect held. A relaxation stops, often at its first step in the second functional, once it is predicted to gain under 4 meV more in the first or 8 meV in the second, and that gain is counted. One that runs out of steps may have up to 50 meV left. The size correction (after Kumagai and Oba) uses a static permittivity of 29 to 41 by axis. Each of two sites of Li had its own search through the charges. The numbers here are for the site Li1, on which the defect costs least in PBEsol at a charge of +2.", "VASP then relaxed the perfect cell and two of the defect's structures in HSE06, on the same lattice. The perfect cell's atoms moved by up to 0.02 Å, which gained 0.12 eV, and the defect's structures were given the same moves beforehand. The valence-band top is the perfect cell's highest level, moved by r²SCAN's step from its k-point to the true top. The gap of 5.15 eV is HSE06's by our DFT code on r²SCAN's structure, plus the 0.05 eV by which relaxing widened it at the cell's k-point. These values leave out spin–orbit coupling, which narrows the ground state's gap by 0.07 eV.", "With r²SCAN, VASP also relaxed the states that are stable or nearly so in a larger supercell, of 190 atoms whose images lie 13.7 Å apart, and corrected them likewise. That changed their energies by +0.15 eV at +2 and +0.03 eV at +1. HSE06 wasn't run in that cell, and its energies at those charges are given the same changes. A still larger cell might move a level by up to as much again, either way.", "As the Fermi level rises through the gap, the defect's charge goes from +2 to +1, then 0. (+2/+1) lies 4.41 eV above the valence-band top and 0.74 eV below the conduction-band bottom. (+1/0) isn't settled: at a charge of 0, a further electron may well be held like the one before it, but this method can't show by how much. It isn't known whether the defect can turn negative.", "Counting from the valence-band top, the study from r²SCAN's energies, in HSE06's gap of 5.10 eV on r²SCAN's structure, has (+2/+1) at 4.29 eV; (+1/0) not settled. That study's energy at a charge of +1 isn't plain r²SCAN's, whose self-interaction tends to spread a carrier. The trapped electron's energy is taken from its orbital, as calculated in the same structure without that carrier.", "At a charge of +2, it has 6 O at 2.13 to 2.31 Å, where Li had 6 O at 2.07 to 2.25 Å. At a charge of +1, with one unpaired electron and 81% of the atoms' spin on one Nb, it has 6 O at 2.11 to 2.33 Å, where Li had 6 O at 2.07 to 2.25 Å, and lies 0.3 Å off the site.", "The defect's own relaxation in HSE06 gained 0.03 eV at +2 and 0.02 eV at +1. With self-interaction taken out, the study in r²SCAN traps an electron 0.81 eV from the conduction-band bottom, at a charge of +1. Methods can differ by half an eV or more on such a carrier, even on one structure.", "At a charge of +1 the defect can capture a hole from the valence-band top, which frees 4.41 eV. The atoms then move, by 1.5 amu^½ Å in mass-weighted distance, and give 0.92 eV to phonons, so the emission peaks at 3.49 eV. Of that relaxation, 0.34 eV is the correction for the cell's size, mostly for the ions' polarisation beyond it. The motion and its forces are only those within the cell. By the forces that set off that motion, the phonons' mean energy is 93 meV, and so the Huang–Rhys factor is 9.8. That makes the band 0.69 eV wide at half its height in the cold, and 0.71 eV at 300 K. The two states' parabolas cross 3.3 eV up, which is the classical barrier to capture without light. Any error in HSE06's gap passes into these energies. Stiff modes rule the phonons' mean energy, so the Huang–Rhys factor is a lower bound. This isn't the light of a transition within Tm's own d or f shells, which wasn't calculated. In our one test, HSE06 put the emission of C in GaN 0.6 eV too low.", "The levels on the other site are only for information, and are from r²SCAN's energies in the first supercell, counted from HSE06's valence-band top. On Li2 it costs 0.02 eV more in mid-gap, and has (+2/+1) at 4.29 eV; (+1/0) not settled. So a lower state on another site may have been missed."]}, "run_times": {"this_property": ["Our DFT code, r²SCAN single point (10 atoms, 98 k-points): 5 s on 4 vCPUs (AMD EPYC).", "Our DFT code, HSE06 single point with band energies (10 atoms, 4×4×4 k-mesh, bands at 6 k-points): 18 s on 16 vCPUs (AMD EPYC).", "Our DFT code, r²SCAN single point with band energies (10 atoms, 6×6×6 k-mesh, bands at 4 k-points): 12 s on 4 vCPUs (Intel Xeon Platinum 8488C).", "Our DFT code, r²SCAN DFPT Γ-point phonons, permittivity and Born charges with their ground state (10 atoms, 98 k-points, further k-points of its own for the field's response): 14 s on 16 vCPUs (AMD EPYC).", "pydefect, finite-size charge corrections, 28 runs: 2 to 4 s each on 4 vCPUs (AMD EPYC), summing to 72 s.", "Its runs, timed or not, include those on the perfect crystal, and the semilocal search for the defect's structures."]}}